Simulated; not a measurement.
{"reaction": "TaO(NEtMe)3 → TaO(NEtMe)2 + NEtMe", "what": "Loss of NEtMe from tris(ethylmethylamido)oxotantalum as a radical, in the gas", "ligands": {"NEtMe": "ethylmethylamido"}, "about": "Each species is calculated as one uncharged molecule in vacuum, in its lowest form found, whatever its form in a real solid, liquid or vapour. Molecules are chosen to fill series, and some have never been made.", "series": ["Loss of NEtMe from MO(NEtMe)3 as a radical, in the gas", "Loss of X from Ta(O)X3 as a radical, in the gas", "Loss of NEtMe from Ta(NEtMe)3Z (Z doubly bound) as a radical, in the gas"], "method": {"program": "The DFT code, in Gaussian basis sets, with all electrons and scalar relativity (X2C).", "structures": "Shapes, conformers and spins were searched with the learned potential OrbMol-v2. The lowest few of each spin were then relaxed in PBE0-D3(BJ), which also gave the harmonic vibrations. That used x2c-TZVPPall on C and H, and the energies' basis on other atoms.", "energies": "Single points on those structures, each with a search for lower electronic states, in x2c-TZVPPall (quadruple zeta from K on) with added diffuse functions, and with no counterpoise correction. Open shells are unrestricted, and so is a singlet where that lowers it. Each species has the spin that is lowest in ωB97M-V, which is the main method. ωB97M(2) is a double hybrid. Its second-order term can fail badly for a partly filled d shell, above all in the first row.", "CCSD(T)": "On restricted Hartree–Fock orbitals, in x2c-TZVPPall, plus MP2's change on going to x2c-QZVPPall with added diffuse functions. Hf to Hg instead have cc-pwCVTZ-PP and cc-pwCVQZ-PP, with core potentials. The valence is correlated, with any shells just under it, and the rest is frozen. It isn't extrapolated to a complete basis.", "thermal_terms": "An ideal gas at 1 bar, of rigid rotors with PBE0-D3(BJ)'s unscaled harmonic vibrations. The entropy of modes under about 100 cm⁻¹ is damped by Grimme's formula. Only one conformer counts, so entropies and free energies of floppy molecules are rough. All the methods share these terms, and the spin–orbit shift.", "charges_and_bond_orders": "Intrinsic charges and spin populations come from the DFT code's own form of intrinsic atomic orbitals, and bond orders are Wiberg–Mayer indices in similar orbitals.", "spin_orbit_coupling": "Its shift is that of self-consistent two-component PBE0, in a triple-zeta basis with spin–orbit core potentials on heavy atoms. A light degenerate radical has its first-order lowering instead, and a free F, Cl or Br atom has its hydride's shift plus that lowering (an atom's from the DFT code's built-in PBE atom)."}, "check_against_measurements": "This reaction counts as unchecked, as the check had too few cases like it. On 30 measured transition metals' bond enthalpies (nearly all to F, Cl or methyl, and none of them to Zr or Hf), ωB97M-V is off by a mean of 18 kJ/mol (4.8%), and passes the marks that were set beforehand.", "check_of_the_search": "Of 139 random reactions that were searched again, with 2.5 times the effort and other random starts, 0 of 263 species and 2 of 32 saddles came out over 4 kJ/mol lower. The largest fall in a barrier was 41 kJ/mol (13%). The reaction enthalpies moved by a mean of 0.1 kJ/mol (0.04%). That leaves out 1 whose repeat hadn't ended.", "products_less_reactants": {"enthalpy_at_298_K_kJ_per_mol": {"ωB97M-V": 380.1, "PBE0-D3(BJ)": 368.9, "r²SCAN-D4": 355.1, "ωB97M(2)": 388.1, "CCSD(T)": 385.4}, "agreement": "The 5 values agree on its sign. They span 33 kJ/mol, or 9% of ωB97M-V's.", "its_parts_kJ_per_mol": {"ωB97M-V electronic energy": 391.1, "spin–orbit shift": 0.0, "PBE0-D3(BJ) zero-point energy": -12.1, "heating to 298 K": 1.1}, "PBE0-D3(BJ)_entropy_at_298_K_J_per_mol_K": 209, "ωB97M-V_Gibbs_energy_at_1_bar_kJ_per_mol": {"298 K": 318, "500 K": 274, "700 K": 231}, "D3(BJ)_dispersion's_part_of_PBE0's_value_kJ_per_mol": 26.7}, "the_broken_bond_in_PBE0-D3(BJ)": {"ligand": "NEtMe", "distances_Å": {"Ta–N": 1.987}, "bond_order": 0.95, "relaxed_force_constant_N_per_m": 349, "ligand's_intrinsic_charge_e": -0.3, "ligand's_Bader_charge_e": -0.53, "electronic_energy_to_part_the_unrelaxed_fragments_kJ_per_mol": 410, "their_relaxation_afterwards_kJ_per_mol": {"the rest": -22, "the ligand": -9}}, "ceilings_on_the_rate": {"method": "A rough ceiling, as no path was searched: the equilibrium constant, times the rate at which the two products would rejoin if every collision of hard spheres 5 Å across did so, and at most kT/h. A barrier to rejoining, a change of spin or the need to line up makes the real rate lower, perhaps by powers of ten. It's the forward rate alone, in the high-pressure limit, so a small molecule at a reactor's pressure can be far slower, and a surface far faster. The rates aren't checked against measurements, and an error of 10 kJ/mol changes one 8-fold at 300 °C. The methods share their entropies, whose error can be tenfold too, and isn't in the spread.", "200 °C": {"log10_of_the_rate_per_s": {"ωB97M-V": -21.2, "PBE0-D3(BJ)": -19.9, "r²SCAN-D4": -18.4, "ωB97M(2)": -22.1, "CCSD(T)": -21.8}, "spread_across_methods_in_powers_of_ten": 3.6, "in_ωB97M-V": {"set_by": "the products' parting", "ΔH_kJ_per_mol": 378, "log10_of_the_prefactor_of_exp(−ΔH/RT)_per_s": 20.6}}, "300 °C": {"log10_of_the_rate_per_s": {"ωB97M-V": -13.9, "PBE0-D3(BJ)": -12.8, "r²SCAN-D4": -11.6, "ωB97M(2)": -14.6, "CCSD(T)": -14.3}, "spread_across_methods_in_powers_of_ten": 3.0, "in_ωB97M-V": {"set_by": "the products' parting", "ΔH_kJ_per_mol": 377, "log10_of_the_prefactor_of_exp(−ΔH/RT)_per_s": 20.5}}, "400 °C": {"log10_of_the_rate_per_s": {"ωB97M-V": -8.7, "PBE0-D3(BJ)": -7.9, "r²SCAN-D4": -6.8, "ωB97M(2)": -9.4, "CCSD(T)": -9.1}, "spread_across_methods_in_powers_of_ten": 2.6, "in_ωB97M-V": {"set_by": "the products' parting", "ΔH_kJ_per_mol": 376, "log10_of_the_prefactor_of_exp(−ΔH/RT)_per_s": 20.4}}}, "species": [{"species": "TaO(NEtMe)3", "name": "tris(ethylmethylamido)oxotantalum", "formula": "C9H24N3OTa", "spin": "singlet", "starts_relaxed": {"by the learned potential": 48, "by DFT, until clearly higher": 2}, "in_PBE0-D3(BJ)": {"bonds_to_the_centre": [{"ligand": "O", "count": 1, "distances_Å": {"Ta–O": 1.723}, "bond_order": 1.94, "relaxed_force_constant_N_per_m": 804, "ligand's_intrinsic_charge_e": -0.65}, {"ligand": "NEtMe", "count": 3, "distances_Å": {"Ta–N": 1.987}, "bond_order": 0.95, "relaxed_force_constant_N_per_m": 349, "ligand's_intrinsic_charge_e": -0.3}], "angles_degrees": {"N–Ta–N": [109, 111], "N–Ta–O": [109]}, "centre's_charge_e": {"intrinsic": 1.54, "Bader": 2.63}, "dipole_moment_D": 3.74, "highest_filled_level_eV": -5.84, "orbital_gap_eV": 5.49, "zero_point_energy_kJ_per_mol": 876.7, "entropy_at_298_K_J_per_mol_K": 623, "strongest_harmonic_infrared_bands_[cm⁻¹,km/mol]": [[907, 120], [981, 158], [1025, 285], [1212, 143], [2988, 399]], "atoms_Å": "Ta 0.000 0.000 0.000; O 1.422 0.769 0.597; C -2.518 -1.967 2.245; C -1.652 -2.277 1.034; N -0.349 -1.644 1.060; C 0.574 -2.253 1.993; H -2.681 -0.890 2.323; H -3.489 -2.459 2.161; H -2.052 -2.308 3.170; H -1.526 -3.365 0.931; H -2.192 -1.958 0.134; H 0.213 -2.207 3.027; H 1.536 -1.742 1.958; H 0.738 -3.310 1.746; C -2.943 1.888 -1.776; C -2.758 0.992 -0.561; N -1.539 1.241 0.181; C -1.555 2.472 0.939; H -2.997 2.940 -1.495; H -3.867 1.637 -2.302; H -2.106 1.762 -2.466; H -3.622 1.092 0.112; H -2.767 -0.051 -0.899; H -2.384 2.474 1.660; H -1.670 3.355 0.300; H -0.624 2.585 1.492; C 0.891 1.088 -3.785; C 1.344 0.072 -2.747; N 0.266 -0.440 -1.919; C -0.616 -1.347 -2.617; H 0.163 0.665 -4.479; H 1.743 1.435 -4.374; H 0.437 1.953 -3.299; H 1.841 -0.770 -3.251; H 2.088 0.533 -2.094; H -1.185 -0.855 -3.415; H -0.053 -2.175 -3.068; H -1.341 -1.793 -1.932"}}, {"species": "TaO(NEtMe)2", "name": "bis(ethylmethylamido)oxotantalum", "formula": "C6H16N2OTa", "spin": "doublet", "⟨S²⟩_in_ωB97M-V": 0.754, "starts_relaxed": {"by the learned potential": 32, "by DFT, until clearly higher": 3}, "in_PBE0-D3(BJ)": {"bonds_to_the_centre": [{"ligand": "O", "count": 1, "distances_Å": {"Ta–O": 1.72}, "bond_order": 1.96, "relaxed_force_constant_N_per_m": 820, "ligand's_intrinsic_charge_e": -0.65}, {"ligand": "NEtMe", "count": 2, "distances_Å": {"Ta–N": 1.98}, "bond_order": 1.03, "relaxed_force_constant_N_per_m": 356, "ligand's_intrinsic_charge_e": -0.27}], "angles_degrees": {"N–Ta–N": [130], "N–Ta–O": [113, 117]}, "centre's_charge_e": {"intrinsic": 1.2, "Bader": 2.1}, "centre's_intrinsic_spin_population": 1.11, "dipole_moment_D": 4.11, "highest_filled_level_eV": -5.3, "orbital_gap_eV": 3.62, "zero_point_energy_kJ_per_mol": 586.9, "entropy_at_298_K_J_per_mol_K": 518, "strongest_harmonic_infrared_bands_[cm⁻¹,km/mol]": [[987, 154], [1031, 105], [2995, 136], [3004, 118], [3133, 93]], "atoms_Å": "Ta 0.000 0.000 0.000; O -1.633 -0.437 0.314; C -0.655 3.603 1.638; C -0.276 2.189 2.046; N 0.620 1.521 1.105; C 1.949 2.090 1.106; H -1.146 3.600 0.663; H 0.213 4.262 1.583; H -1.346 4.030 2.368; H 0.200 2.203 3.036; H -1.183 1.588 2.140; H 1.963 3.118 0.729; H 2.628 1.507 0.480; H 2.368 2.098 2.120; C -0.869 -2.657 -1.900; C 0.545 -2.197 -2.169; N 0.966 -1.061 -1.371; C 2.330 -0.690 -1.685; H -1.593 -1.866 -2.104; H -1.001 -2.959 -0.860; H -1.105 -3.511 -2.537; H 1.243 -3.028 -1.989; H 0.653 -1.938 -3.232; H 2.656 0.176 -1.101; H 2.438 -0.423 -2.743; H 3.028 -1.510 -1.472"}}, {"species": "NEtMe", "name": "ethylmethylaminyl radical", "formula": "C3H8N", "smiles": "CC[N]C", "spin": "doublet", "⟨S²⟩_in_ωB97M-V": 0.754}], "run_times": ["search over shapes, conformers and spins, with the learned potential OrbMol-v2, 3 runs (12 to 38 atoms): 22 to 768 s each on 4 vCPUs (AMD EPYC, Intel Xeon).", "PBE0-D3(BJ) relaxations and vibrations, in the DFT code, 2 runs (26 to 38 atoms): 989 to 1,520 s each on 16 vCPUs (AMD EPYC).", "single points in four functionals, with PBE0's charges and bond orders, in the DFT code, 2 runs (26 to 38 atoms): 331 to 386 s each on 16 vCPUs (AMD EPYC).", "PBE0-D3(BJ) relaxations and vibrations, in the DFT code (12 atoms): 32 s on 4 vCPUs (AMD EPYC).", "single points in four functionals, with PBE0's charges and bond orders, in the DFT code (12 atoms): 47 s on 4 vCPUs (AMD EPYC).", "PBE0 single points without and with spin–orbit coupling, in the DFT code (38 atoms): 41 s on 16 vCPUs (AMD EPYC).", "CCSD(T) in a triple-zeta basis, and MP2 in a quadruple-zeta one, in the DFT code, 2 runs (26 to 38 atoms): 98 to 114 s each on one H200.", "PBE0 single points without and with spin–orbit coupling, in the DFT code (26 atoms): 199 s on 8 vCPUs (AMD EPYC).", "PBE0 single points without and with spin–orbit coupling, in the DFT code (12 atoms): 33 s on 4 vCPUs (AMD EPYC).", "CCSD(T) in a triple-zeta basis, and MP2 in a quadruple-zeta one, in the DFT code (12 atoms): 94 s on 8 vCPUs (AMD EPYC).", "PBE0-D3(BJ) single points of the two unrelaxed fragments, in the DFT code (26 atoms): 25 s on 16 vCPUs (AMD EPYC)."]}